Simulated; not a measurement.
{"film": "amorphous In–Ga–Zn oxide (In:Ga:Zn = 2:1:1)", "defect": "an oxygen vacancy", "method": "Plane-wave PAW DFT in VASP 6.6.1, with the potentials In_d, Ga_d_GW, Zn, O and H, at 450 eV, in a periodic amorphous cell of about 72 metal atoms, made self-consistent at the one k-point (¼, ¼, ¼). Each run begins with a rough one in PBEsol, which in a charged cell gives a BRMIX warning, as it starts from neutral atoms. Every run is a single point at a structure that r²SCAN relaxed in our DFT code, in a cell that a learned potential had quenched. A defect's structure is a minimum from a search about one site. It needn't be the lowest there, nor its charge the stable one. The cell has one defect for about 100 O, and a uniform background cancels any charge. Its O are matched to the perfect film's by the least movement, which also names any vacant site, and a distance from the defect is from the nearest of that site and its H. r²SCAN and LAK are meta-GGAs, and HSE06 is a screened hybrid. A shift is a core electron's binding energy, as XPS sees it, less its element's mean in the perfect cell. An initial-state shift has no hole, and is that of the depth of r²SCAN's 1s level, for the metals too. A shift with the hole comes from the cost in total energy of taking an electron from one atom's O 1s, In 3d, Ga 2p or Zn 2p shell and out of the cell, while the valence electrons relax, without spin, and the atoms and the other core electrons are held. That cost less the 1s level's depth is set against its mean over eight O, or two atoms of that metal, drawn at random from the perfect cell, and the difference is added to the initial-state shift. A defect's cell is aligned with the perfect one on the levels of the half of the atoms that lie furthest from the defect. The atoms described are any hydroxyl's O, the nearest metal to any H on metal and, where electrons are trapped, the nearby metal or pair of metals whose spheres gain most s electrons in r²SCAN. Beside an H, those must also match the metals that hold the electrons in our DFT code. If that leaves no O or no metal, the most changed one is added, which is that within 4 Å whose 1s level the defect moves most, up or down. In, Ga and Zn count as bonded to O within 2.65, 2.35 and 2.5 Å, and to H within 2.45, 2.2 and 2.25, and H to O within 1.3.", "film's_making": "The film is modelled by 8 cubic, periodic and stoichiometric cells of 171 atoms, with no surface and no hydrogen of their own. A learned potential cooled each from a melt, at 10 K/ps from 1,900 to 700 K, at no pressure. r²SCAN relaxed the cells to zero pressure, though a cube keeps a shear stress of about 1 GPa, and aged them: it put a vacancy (neutral, and +2) or a proton at each O, or a hydride beside each metal atom, relaxed, undid that and relaxed again, and kept any form that was over 0.04 eV lower with no O–O or metal–metal bond. A wider search can still find lower ones. A sputtered or ALD film isn't made so, and its structure may differ.", "known_errors": "An initial-state shift can have the wrong sign beside a defect: in our first 450 or so defects, r²SCAN's hole added 0.4 to 1.0 eV at a hydroxyl, and took 0.3 to 1.0 eV from a metal with trapped electrons, 0.2 ± 0.1 from a hydride's metal and 0.1 ± 0.2 from an O beside a vacancy. Beside a charged defect that was alone, with no free carriers, the shifts would be roughly 0.2 eV higher for each positive charge and lower for each negative one, which can be 100% of them, and that isn't added. The few drawn atoms leave the zero of the shifts with a hole unsure by about 0.04 eV, or 8% of a shift of 0.5 eV. In five defects' cells, a cutoff of 600 eV or four k-points moved r²SCAN's shifts by at most 0.01 eV, or 2% of their mean size. Between gases, such shifts were within about 5% of those of PySCF with all electrons, though each metal had only two or three gases. No larger cell was tried, and no second code has repeated a film.", "lab_check": "Against hydroxyls' measured O 1s shifts in eight crystalline hydroxides and oxyhydroxides, r²SCAN's were 14% (0.16 eV) off on average, mostly too small, which passes our bar of 25%. LAK's and HSE06's were 12% off. In amorphous InGaZnO₄, ZnGa₂O₄ and ZnAl₂O₄, seven separations of O 1s from a metal's line, less the same in that metal's own oxide, were 92% (0.23 eV) off in r²SCAN, which misses that bar, though the sources themselves scatter by 0.1 to 0.3 eV. The shifts of metal–metal bonds in GaSe and InSe had the right sign and were 33% too small, but are too few for a test. No shift at a vacancy or a hydride was checked.", "series": "XPS shifts: oxygen vacancies in amorphous In–Ga–Zn oxide (In:Ga:Zn = 2:1:1)", "cell": {"name": "cell 5, site 77", "atoms_with_no_defect": "In36 Ga18 Zn18 O99", "side_Å": 13.19, "film's_density_g/cm³": 6.1}, "charge": "+2", "metals_about_the_vacant_site_in_the_perfect_film": "In3", "atoms_within_4_Å_of_the_defect_or_described_below,_by_their_numbers_in_this_cell,_xyz_in_Å": "the vacant site: 0.00 0.00 0.00; In 16: 0.75 2.10 -0.17; O 104: 1.20 -1.53 1.16; In 2: -2.30 0.17 0.86; O 128: -1.34 2.16 0.21; O 129: -2.24 0.03 -1.38; Ga 44: 0.24 -0.69 2.58; O 112: -1.49 -1.62 1.57; Zn 65: -0.40 -2.66 0.38; O 158: 2.53 1.12 0.26; O 89: -1.00 0.80 2.47; Zn 57: 2.64 -0.99 -0.07; O 83: 0.79 1.91 -2.23; O 163: 2.29 -1.46 -1.90; O 137: -0.68 -2.93 -1.49; In 4: -1.53 -1.53 -2.73; In 13: 2.11 0.33 -2.81; O 135: 0.11 -0.29 -3.63; In 27: -2.38 2.33 -1.60; Zn 66: 2.74 1.25 2.32; O 94: 1.74 0.03 3.40", "about_this_form": ["The film doesn't go back once this defect is undone, so its changes include a lasting rearrangement."], "atoms": [{"line": "O 1s of atom 128", "is": "the most changed O within 4 Å", "neighbours_(and_how_many_O_each_metal_has)": "In at 2.09 Å (5 O), In at 2.13 Å (4 O), In at 2.29 Å (6 O), In at 2.30 Å (6 O)", "from_the_defect_Å": 2.55, "in_the_perfect_film": "In at 2.07 Å (5 O), In at 2.13 Å (6 O), In at 2.24 Å (6 O), In at 2.29 Å (5 O)", "moved_from_there_Å": 0.22, "initial-state_shift_in_r²SCAN_eV": 0.92, "of_which_the_change_from_the_perfect_film_eV": 0.65, "shift_with_the_hole_eV": {"r²SCAN": 0.58, "LAK": 0.58, "HSE06": 0.64}}, {"line": "In 3d of atom 16", "is": "the most changed metal within 4 Å", "neighbours": "O at 2.06, 2.07, 2.07 and 2.13 Å; nearest metal In at 3.24 Å", "from_the_defect_Å": 2.23, "in_the_perfect_film": "O at 2.06, 2.09, 2.10, 2.15 and 2.29 Å; nearest metal In at 3.30 Å", "moved_from_there_Å": 0.18, "initial-state_shift_in_r²SCAN_eV": 0.79, "of_which_the_change_from_the_perfect_film_eV": 0.86, "shift_with_the_hole_eV": {"r²SCAN": 0.67, "LAK": 0.68, "HSE06": 0.75}}], "other_atoms_within_4_Å": {"columns": "the atom (and its neighbours), its distance from the defect in Å, its initial-state shift in r²SCAN, and the change in that from the perfect film, in eV", "rows": ["O 104 (InGaZn2) 2.26 0.39 0.49", "In 2 (6 O) 2.46 0.78 0.62", "O 129 (In3Zn) 2.63 0.37 0.37", "Ga 44 (5 O) 2.68 0.00 0.16", "O 112 (In2GaZn) 2.71 0.11 0.34", "Zn 65 (4 O) 2.72 -0.07 -0.02", "O 158 (In2Zn2) 2.78 0.82 0.60", "O 89 (InGa2) 2.78 0.21 0.35", "Zn 57 (4 O) 2.82 0.07 0.20", "O 83 (In3) 3.04 0.07 0.50", "O 163 (InZn2, was In2Zn2) 3.31 -0.31 -0.40", "O 137 (InGaZn) 3.36 0.37 0.02", "In 4 (5 O) 3.48 0.67 0.42", "In 13 (5 O, was 6 O) 3.53 0.27 0.23", "O 135 (In3Ga) 3.65 0.80 0.18", "In 27 (5 O) 3.69 0.53 0.23", "Zn 66 (4 O) 3.80 -0.42 0.19", "O 94 (GaZn2) 3.82 -0.52 0.15"]}, "initial-state_shifts_in_r²SCAN_of_the_cell's_98_O": {"mean_change_from_the_perfect_film_of_the_11_within_4_Å_eV": 0.3, "greatest_eV": {"here": 0.92, "at_the_same_sites_in_the_perfect_film": 0.77}, "number_over_+0.8_eV": {"here": 3, "at_the_same_sites_in_the_perfect_film": 0}}, "rough_addition_to_the_shifts_beside_the_defect_if_it_were_alone,_with_no_background_or_free_carriers,_as_a_point_charge_in_the_film's_calculated_static_permittivity_eV": 0.36, "mean_seconds_for_one_hole_on_16_vCPUs,_with_the_last_two_starting_from_r²SCAN's_orbitals": {"the start in PBEsol": 262, "r²SCAN": 472, "LAK": 532, "HSE06": 2567}, "run_times": ["r²SCAN ground state, with core levels and field gradients, in VASP, 2 runs (170 to 171 atoms): 646 to 950 s each on 16 vCPUs (AMD EPYC, Intel Xeon).", "single points with a core hole in r²SCAN, then LAK, then HSE06, in VASP, 2 runs (170 atoms): 3,805 to 3,866 s each on 16 vCPUs (AMD EPYC).", "LAK ground state, with core levels and field gradients, in VASP (170 atoms): 912 s on 16 vCPUs (Intel Xeon).", "HSE06 ground state, with core levels and field gradients, in VASP (170 atoms): 3,630 s on 16 vCPUs (AMD EPYC)."]}